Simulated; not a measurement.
{"material": "One layer of ZrSe₂ on one polar layer of α-In₂Se₃-type In₂Te₃, in both of its polarities", "series": ["One layer of a semiconductor on one of α-In₂Se₃-type In₂Te₃: the semiconductor, and with it the polar layer's strain changes", "One layer of ZrSe₂ on one polar layer: the polar layer, and with it that layer's strain changes"], "method": "Plane-wave PAW DFT in VASP, with static nuclei and a dipole correction, for a free-standing stack. It's relaxed in r²SCAN+rVV10 at 380 eV and 6×6 k-points, and again in each of rev-vdW-DF2 and optB86b-vdW, on that method's own lattice. The cell has 2×2 of the semiconductor, on its own lattice, over √3×√3 of the polar layer, which is strained to fit it. Their lattices are 30° apart. HSE06-D3(BJ) gives single points on the r²SCAN+rVV10 structures, at 350 eV and 3×3 k-points. Levels are generalised Kohn–Sham ones, on the mesh and the lines of symmetry, or for HSE06 on its mesh and at the main method's edges and valleys. Spin–orbit coupling is left out unless it's named, and starts with spin were tried in r²SCAN+rVV10. Each layer's type of structure is assumed, and it may never have been made in that form. In each polarity, every registry in which the layers share a threefold axis was roughly relaxed in rev-vdW-DF2, with the semiconductor as it is and turned by 60°, and all methods take the lowest. No lower symmetry was tried. Where the gap is small in r²SCAN+rVV10, rev-vdW-DF2, rev-vdW-DF2 with spin–orbit coupling and optB86b-vdW, the levels, the step and any moved electrons are from a single point with a smearing of 0.01 eV, in place of 0.05. Where a gap is closed, or so small that the smearing lets charge cross it, those k-points are too few. So unless a doubt says otherwise, the levels there, and any step and moved electrons, are from single points with 18×18 k-points and a smearing of 0.01 eV. Without spin–orbit coupling, so are the other polarity's step and levels, and the energy between the polarities, which then sets the binding energy of the one with the smaller gap. The structures keep the usual settings. The FFT grids are set by hand, so that compared runs share them, and VASP warns wherever one is under its accurate size.", "definitions": "The binding energy is against the layers alone on the same lattice, per area of one interface, and a spacing is between the facing planes of atoms. The potential's step is the electrostatic potential in the vacuum above less that below, and so is positive where the dipole points up. An electron's vacuum level is that much higher below than above. The polarisation is the dipole per area, which is ε₀ times the step. The moved electrons are those that cross the middle of a gap as the layers are put together. A layer's edge is its highest filled or lowest empty state that lies mostly on its atoms, and is null if under 70% of that state does, if it may be a nearly free state, if the filled and empty bands cross, or if none was among the calculated bands. An offset between the layers' edges is also null if it's under 0.2 eV and the bands overlap by over 0.05 eV.", "known_errors": ["These junctions weren't checked against measurements. The polar layer's strain moves its band edges, and a real junction would have a moiré in its place.", "These methods' gaps, HSE06's included, are usually under a free layer's quasiparticle gap, so they can close the gap, and move charge across it, where a real junction wouldn't."], "doubts": ["Some of these results are doubtful; see the notes after them."], "layers_from_the_bottom": [{"layer": "α-In₂Se₃-type In₂Te₃", "structure": "of α-In₂Se₃'s type", "r²SCAN+rVV10": {"own_lattice_constant_A": 4.324, "strain_percent": 1.24, "size_of_its_own_step_V": 0.985}}, {"layer": "ZrSe₂", "structure": "octahedral (T)", "r²SCAN+rVV10": {"own_lattice_constant_A": 3.791, "strain_percent": 0.0, "size_of_its_own_step_V": 0.0}}], "polarities": {"its dipole towards the semiconductor, which lies on its fourfold side": {"spacing_A": {"r²SCAN+rVV10": 3.5}, "potential's_step_V": {"r²SCAN+rVV10": 0.709, "HSE06-D3(BJ)": 0.911}, "electrons_moved_up_to_the_semiconductor_1e12_per_cm2": {"r²SCAN+rVV10": [6.52]}, "gap_eV": {"r²SCAN+rVV10": -0.013, "HSE06": 0.129}, "valence_and_conduction_edges_against_the_vacuum_above_eV": {"r²SCAN+rVV10": [-5.172, -5.185], "HSE06": [-5.146, -5.017]}, "their_places_in_the_common_cell's_folded_zone": {"r²SCAN+rVV10": ["0.50 of the way from Γ to K, with 100% and 0% on the layers from the bottom", "Γ, with 0% and 100% on the layers from the bottom"], "HSE06": ["0.50 of the way from Γ to K, with 100% and 0% on the layers from the bottom", "Γ, with 0% and 100% on the layers from the bottom"]}, "alignment": {"r²SCAN+rVV10": "broken, or nearly so, with the valence edge on the polar layer and the conduction edge on the semiconductor", "HSE06": "broken, or nearly so, with the valence edge on the polar layer and the conduction edge on the semiconductor"}, "semiconductor's_valence_and_conduction_edges_over_the_polar_layer's_eV": {"r²SCAN+rVV10": [-0.837, -0.973], "HSE06": [-1.054, -1.074]}, "semiconductor's_edges_against_the_vacuum_below_the_polar_layer_eV": {"r²SCAN+rVV10": [-6.719, -5.894], "HSE06": [-7.11, -5.927]}}, "its dipole away from the semiconductor, which lies on its sixfold side": {"spacing_A": {"r²SCAN+rVV10": 3.46}, "potential's_step_V": {"r²SCAN+rVV10": -1.085, "HSE06-D3(BJ)": -1.073}, "electrons_moved_up_to_the_semiconductor_1e12_per_cm2": {"r²SCAN+rVV10": [2.68]}, "gap_eV": {"r²SCAN+rVV10": 0.815, "HSE06": 1.123}, "valence_and_conduction_edges_against_the_vacuum_above_eV": {"r²SCAN+rVV10": [-6.0, -5.185], "HSE06": [-6.143, -5.02]}, "their_places_in_the_common_cell's_folded_zone": {"r²SCAN+rVV10": ["0.50 of the way from Γ to K, with 100% and 0% on the layers from the bottom", "Γ, with 1% and 99% on the layers from the bottom"], "HSE06": ["0.50 of the way from Γ to K, with 100% and 0% on the layers from the bottom", "Γ, with 1% and 99% on the layers from the bottom"]}, "alignment": {"r²SCAN+rVV10": "staggered, with the valence edge on the polar layer and the conduction edge on the semiconductor", "HSE06": "staggered, with the valence edge on the polar layer and the conduction edge on the semiconductor"}, "semiconductor's_valence_and_conduction_edges_over_the_polar_layer's_eV": {"r²SCAN+rVV10": [-0.011, -0.213], "HSE06": [-0.062, -0.17]}, "semiconductor's_edges_against_the_vacuum_below_the_polar_layer_eV": {"r²SCAN+rVV10": [-4.926, -4.1], "HSE06": [-5.132, -3.948]}}}, "changes_as_the_dipole_turns_towards_the_semiconductor": {"energy_meV_per_A2": {"r²SCAN+rVV10": 0.61}, "methods_agree_on_the_lower_polarity": "yes", "potential's_step_V": {"r²SCAN+rVV10": 1.794, "HSE06-D3(BJ)": 1.983}, "mean_electrostatic_potential_at_the_semiconductor's_atoms_over_the_polar_layer's_V": {"r²SCAN+rVV10": 0.819, "HSE06": 0.974}, "semiconductor's_valence_edge_over_the_polar_layer's_eV": {"r²SCAN+rVV10": -0.826, "HSE06": -0.992, "methods_agree_on_the_sign": "yes"}, "semiconductor's_conduction_edge_over_the_polar_layer's_eV": {"r²SCAN+rVV10": -0.76, "HSE06": -0.904, "methods_agree_on_the_sign": "yes"}}, "r²SCAN+rVV10_structure_with_the_dipole_towards_the_semiconductor": {"cell_A": [[6.567, -3.7914, 0.0], [6.567, 3.7914, 0.0], [0.0, 0.0, 28.0]], "fractional_positions": {"Te": "0.0000 0.0000 0.2496; 0.3334 0.9990 0.3653; 0.0000 0.0000 0.5111; 0.3333 0.3333 0.2504; 0.6676 0.3334 0.3653; 0.3333 0.3333 0.5082; 0.6667 0.6667 0.2496; 0.9990 0.6676 0.3653; 0.6667 0.6667 0.5113", "In": "0.6678 0.9988 0.3016; 0.3335 0.9965 0.4627; 0.9988 0.3334 0.3016; 0.6700 0.3335 0.4627; 0.3334 0.6678 0.3016; 0.9964 0.6700 0.4627", "Se": "0.8330 0.8330 0.6362; 0.1662 0.1662 0.7486; 0.8330 0.3339 0.6362; 0.1662 0.6677 0.7486; 0.3339 0.8330 0.6362; 0.6677 0.1662 0.7486; 0.3333 0.3333 0.6377; 0.6667 0.6667 0.7489", "Zr": "0.0000 0.0000 0.6924; 0.9996 0.5002 0.6928; 0.5002 0.9996 0.6928; 0.5002 0.5002 0.6928"}}, "notes_on_the_results": {"doubts": ["In r²SCAN+rVV10, rev-vdW-DF2, optB86b-vdW and HSE06 the gap with the dipole towards the semiconductor is under 0.15 eV, or closed (bands that overlap can show as a negative gap, or as a small positive one). So small a gap is rough, since the k-mesh and the smearing can move it by a few hundredths of an eV or more.", "No result for rev-vdW-DF2, spin–orbit coupling: A gap is closed or nearly so, which needs a fine k-mesh. In this cell, spinors on that mesh would take too long."]}, "run_times": ["r²SCAN+rVV10 relaxation in VASP, 5 runs (3 to 5 atoms): 80 to 259 s each on 8 vCPUs (AMD EPYC).", "rev-vdW-DF2 relaxation in VASP, 3 runs (3 to 5 atoms): 59 to 204 s each on 8 vCPUs (AMD EPYC).", "rev-vdW-DF2 relaxation in VASP, 8 runs (27 atoms): 564 to 2,394 s each on 32 vCPUs (AMD EPYC, Intel Xeon).", "r²SCAN+rVV10 relaxation in VASP, 2 runs (27 atoms): 1,284 to 1,701 s each on 32 vCPUs (AMD EPYC).", "r²SCAN+rVV10 single point and bands in VASP, 4 runs (27 atoms): 852 to 2,443 s each on 32 vCPUs (AMD EPYC, Intel Xeon).", "single point and bands in VASP, with no result: 7,904 s on 32 vCPUs (AMD EPYC).", "r²SCAN+rVV10 single points in VASP (12 atoms): 512 s on 16 vCPUs (AMD EPYC).", "rev-vdW-DF2 single point and bands in VASP, 5 runs (27 atoms): 581 to 2,001 s each on 32 vCPUs (AMD EPYC, Intel Xeon).", "rev-vdW-DF2 single point and bands with spin–orbit coupling in VASP, 4 runs (27 atoms): 2,438 to 6,094 s each on 32 vCPUs (AMD EPYC, Intel Xeon).", "rev-vdW-DF2 single points in VASP (12 atoms): 680 s on 8 vCPUs (Intel Xeon).", "optB86b-vdW relaxation in VASP, 3 runs (3 to 5 atoms): 76 to 114 s each on 8 vCPUs (AMD EPYC).", "optB86b-vdW relaxation in VASP, 3 runs (27 atoms): 482 to 2,681 s each on 32 vCPUs (AMD EPYC).", "optB86b-vdW single point and bands in VASP, 5 runs (27 atoms): 452 to 1,586 s each on 32 vCPUs (AMD EPYC).", "optB86b-vdW single points in VASP (12 atoms): 340 s on 8 vCPUs (AMD EPYC).", "r²SCAN+rVV10 single points with spin in VASP, 2 runs (27 atoms): 2,839 to 2,981 s each on 32 vCPUs (AMD EPYC, Intel Xeon).", "r²SCAN+rVV10 single points of the layers, together and alone, in VASP, 2 runs (27 atoms): 539 to 2,600 s each on 32 vCPUs (AMD EPYC, Intel Xeon).", "HSE06-D3(BJ) single point in VASP, 2 runs (27 atoms): 1,719 to 3,517 s each on 32 vCPUs (Intel Xeon)."]}